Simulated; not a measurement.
{"title": "First ligand exchange, on hydroxylated α-Al₂O₃(0001), with 15.3 bridging OH per nm²: SiMe₃(NHSiMe₃) binds at O–H and loses NHSiMe₃ as SiMe₃(NH₂)", "sort": "first ligand exchange", "process": "Steps of this sort occur in a precursor's half-cycle of atomic layer deposition. These molecules and this surface are one of many combinations that were calculated for comparison, and need not be a working process.", "equation": "O–H* + SiMe₃(NHSiMe₃) → O–SiMe₃* + SiMe₃(NH₂)", "notation": "A star marks what is bound to the surface. Me is methyl, NHSiMe₃ is trimethylsilylamido and NH₂ is amido.", "surface": "hydroxylated α-Al₂O₃(0001), with 15.3 bridging OH per nm²", "molecules": ["SiMe₃(NHSiMe₃), hexamethyldisilazane (HMDS)", "SiMe₃(NH₂), aminotrimethylsilane"], "series": [{"series": "on several surfaces: SiMe₃(NHSiMe₃) binds at X–H and loses NHSiMe₃ as SiMe₃(NH₂)", "what_changes": "the surface", "here": "hydroxylated α-Al₂O₃(0001), with 15.3 bridging OH per nm²"}, {"series": "on hydroxylated α-Al₂O₃(0001), with 15.3 bridging OH per nm²: SiMe₃L binds at O–H and loses L as HL", "what_changes": "the ligand L", "here": "NHSiMe₃"}], "method": {"slab": "The slab was cut from the bulk crystal, with 4 Al–O₃–Al layers, of which the lowest is held. Each outer Al was replaced by three H. Its back is bare and relaxed. The cell has r²SCAN+rVV10's own lattice constants. For this record DFT relaxed all but the 35 held atoms of the slab's 154 (Al₄₉H₂₁O₈₄), in a periodic cell of 12.58 by 12.58 Å at 120° (1.37 nm²) that is 25 Å high.", "dft": "Plane-wave PAW DFT in our DFT code, with a cutoff of 540 eV (around which the plane waves fade out), the Γ point alone, Gaussian smearing of 0.01 eV and a dipole correction. Each gas is one molecule in a box, at the same cutoff. Structures were converged on r²SCAN+rVV10's own forces, to 0.03 eV/Å unless a doubt says otherwise, by our optimiser, in which a learned potential only chooses the next point. Each energy is then a single point with a search for lower electronic states, magnetic ones included. The values in HSE06-D3(BJ), rev-vdW-DF2, RPBE and ωB97M-V are such single points on r²SCAN+rVV10's structures, and not those methods' own minima or saddles. RPBE has no dispersion term, so can put a state that dispersion binds, as it does a large adsorbed molecule, far too high.", "search": "Paths were searched with the potential PET-MAD (PET-MAD-S 1.6, learned from r²SCAN without spin), with D3(BJ) added. From 9 choices of reacting atoms it relaxed 224 poses with the bonds half made, tried to climb from 44 of them to saddles, and drove the bonds from 20 other starts, and found 31 paths, repeats included. The choices were of these sorts: at an OH bonded to two Al, with that group's own hydrogen; at an OH bonded to two Al, with the proton of a neighbour, an OH bonded to two Al. A second learned potential made 187 further searches for saddles and relaxed 200 poses of the adsorbed gas. The path that is given began as the second potential's proposal. 5 of the lowest paths were then tried in DFT. The record gives one that runs downhill from the gas if there is one, and otherwise the lowest, preferring those without side reactions. Each saddle has a negative curvature in DFT, and was followed down on both sides. A lower path, or another reaction altogether, may exist. Any barrier between the gas and the path's start wasn't searched for in DFT.", "zero_point_terms": "They are harmonic, from the vibrations of 14 atoms at and around the reacting bonds, with all the others held. Each is for r²SCAN+rVV10's own states, and needn't suit a method whose value is between others. None is given for a value whose free molecule isn't wholly among those atoms.", "warnings": "The optimiser's points go through the program's interface for dynamics, which can warn of a trajectory's energy whenever the search jumps to an unrelated structure. A real change of electronic state at a given structure shows against its single point, and is then listed as a doubt."}, "known_errors": ["This sort of step missed our check against measurements. Against 4 measured apparent activation energies, of silanes with silica's OH and of water with Al–CH₃, with zero-point terms added, r²SCAN+rVV10 was off by 0.27 eV on average (31% of their mean size), and too low in 2. On the same structures the error was 0.26 eV (30%) in HSE06-D3(BJ), 0.28 eV (33%) in rev-vdW-DF2, 0.48 eV (56%) in RPBE. Of 5 differences over 0.3 eV between those cases, r²SCAN+rVV10 had the right sign in 3, and was off by 0.45 eV (55%) on average. One reference was measured in supercritical CO₂, and one is our slope through two measured rates. No barrier of a metal precursor, or on a nitride, was checked. As a rough test of energies, one molecule's ligand exchanges in r²SCAN+rVV10 released this share of a whole cycle's measured heat, which includes the film's condensation: 72% for Al₂O₃.", "In 97 random steps of this kind, searched with one potential, a second search with twice the tries found a path more than 0.1 eV lower, or one with no barrier, in 16, where barriers averaged 0.9 eV. Three slower ones hadn't ended, and neither search can find a mechanism that wasn't among its routes.", "On our structures, mostly of non-metals, VASP's single points repeated 133 of r²SCAN+rVV10's barriers to 0.008 eV on average (1% of their mean size), and 159 reaction energies to 0.012 eV (1%). A finer k-mesh moved such values by under 0.01 eV on average (under 1%), and by 0.17 eV at most.", "Energies are electronic ones, extrapolated to no smearing, with no zero-point, thermal or entropy terms and no spin–orbit coupling. They hold for this slab and coverage, and the slab's size wasn't varied for this case."], "reacting_bonds": {"site_and_mechanism": "at an OH bonded to two Al, with the proton of a neighbour, an OH bonded to two Al", "bonds_to_form": ["H144–N172", "Si155–O114"], "bonds_to_break": ["O124–H144"], "pairs_that_the_search_drew_together": ["H135–O124"], "bonds_free_to_break_or_stay": ["Si155–N172", "O114–H135"]}, "outcome": "Three saddles were found on the path.", "values": [{"quantity": "barrier", "definition": "The energy of saddle 3 less that of the adsorbed complex. It's the path's largest rise from a minimum to a later saddle. The path itself starts 0.06 eV above the latter, and no barrier between those two was calculated.", "eV": {"r²SCAN+rVV10": 2.15, "HSE06-D3(BJ)": 2.18, "rev-vdW-DF2": 1.97, "RPBE": 2.6, "ωB97M-V": 2.24}, "agreement": "The slab's 4 methods with dispersion span 0.27 eV, or 13% of r²SCAN+rVV10's value.", "zero_point_term_to_add_eV": {"r²SCAN+rVV10": -0.01}}, {"quantity": "saddle's energy from the gas", "definition": "The energy of saddle 3 less that of the reactants apart. It's negative where the saddle lies below the gas's level.", "eV": {"r²SCAN+rVV10": 1.35, "HSE06-D3(BJ)": 1.23, "rev-vdW-DF2": 1.28, "RPBE": 3.03, "ωB97M-V": 1.38}, "agreement": "The slab's 4 methods with dispersion agree on the sign, and span 0.15 eV, or 11% of r²SCAN+rVV10's value. RPBE, without dispersion, has the same sign as r²SCAN+rVV10."}, {"quantity": "reverse barrier", "definition": "The energy of saddle 3 less that of the path's end. It's the largest such rise on the way back from the path's end.", "eV": {"r²SCAN+rVV10": 2.32, "HSE06-D3(BJ)": 2.4, "rev-vdW-DF2": 2.14, "RPBE": 2.29, "ωB97M-V": 2.4}, "agreement": "The slab's 4 methods with dispersion span 0.26 eV, or 11% of r²SCAN+rVV10's value.", "zero_point_term_to_add_eV": {"r²SCAN+rVV10": 0.01}}, {"quantity": "largest rise", "definition": "Each method's own largest rise from one state to a later one, between the reactants and the products, among the states that it calculated. In r²SCAN+rVV10 it's from the adsorbed complex to saddle 3.", "eV": {"r²SCAN+rVV10": 2.15, "HSE06-D3(BJ)": 2.18, "rev-vdW-DF2": 1.97, "RPBE": 3.03, "ωB97M-V": 2.24}, "agreement": "The slab's 4 methods with dispersion span 0.27 eV, or 13% of r²SCAN+rVV10's value.", "zero_point_term_to_add_eV": {"r²SCAN+rVV10": -0.01}}, {"quantity": "adsorption energy", "definition": "The energy of the adsorbed complex less that of the reactants apart. It's negative where the gas binds, before it reacts. Only places near the reacting sites were searched.", "eV": {"r²SCAN+rVV10": -0.79, "HSE06-D3(BJ)": -0.96, "rev-vdW-DF2": -0.69, "RPBE": 0.43, "ωB97M-V": -0.86}, "agreement": "The slab's 4 methods with dispersion agree on the sign, and span 0.27 eV, or 34% of r²SCAN+rVV10's value. RPBE, without dispersion, has the opposite sign to r²SCAN+rVV10."}, {"quantity": "reaction energy", "definition": "The energy of the products apart less that of the reactants apart. It's negative where the step releases energy. The surface after was relaxed from this path's end, and may not be in its lowest form.", "eV": {"r²SCAN+rVV10": -0.27, "HSE06-D3(BJ)": -0.36, "rev-vdW-DF2": -0.19, "RPBE": 0.58, "ωB97M-V": -0.31}, "agreement": "The slab's 4 methods with dispersion agree on the sign, and span 0.17 eV, or 63% of r²SCAN+rVV10's value. RPBE, without dispersion, has the opposite sign to r²SCAN+rVV10."}, {"quantity": "reaction energy to the lowest product found", "definition": "The same equation's energy, to the lowest product of a separate search over sites and conformers, which a learned potential proposed and DFT relaxed. No path to that product was calculated. This case's series take this value. Its route or site, before it relaxed: at an OH bonded to two Al, with the proton of a neighbour, an OH bonded to two Al. In it O114 is bonded to Si155, Al110 and Al100; O124 is bonded to H135, Al110 and Al103; H135 is bonded to O124; Si155 is bonded to O114, C156, C160 and C164.", "eV": {"r²SCAN+rVV10": -0.41, "HSE06-D3(BJ)": -0.49, "rev-vdW-DF2": -0.32, "RPBE": 0.44, "ωB97M-V": -0.45}, "agreement": "The slab's 4 methods with dispersion agree on the sign, and span 0.17 eV, or 41% of r²SCAN+rVV10's value. RPBE, without dispersion, has the opposite sign to r²SCAN+rVV10."}, {"quantity": "reaction energy before anything leaves", "definition": "The energy of the path's end less that of the reactants apart.", "eV": {"r²SCAN+rVV10": -0.97, "HSE06-D3(BJ)": -1.17, "rev-vdW-DF2": -0.86, "RPBE": 0.74, "ωB97M-V": -1.02}, "agreement": "The slab's 4 methods with dispersion agree on the sign, and span 0.31 eV, or 32% of r²SCAN+rVV10's value. RPBE, without dispersion, has the opposite sign to r²SCAN+rVV10."}, {"quantity": "desorption energy of what leaves", "definition": "The energy of the products apart less that of the path's end. It includes the surface's relaxation afterwards, and no barrier to it was searched for.", "eV": {"r²SCAN+rVV10": 0.69, "HSE06-D3(BJ)": 0.81, "rev-vdW-DF2": 0.67, "RPBE": -0.16, "ωB97M-V": 0.72}, "agreement": "The slab's 4 methods with dispersion agree on the sign, and span 0.14 eV, or 20% of r²SCAN+rVV10's value. RPBE, without dispersion, has the opposite sign to r²SCAN+rVV10."}], "notes": ["Where two minima follow each other on the path, the saddle between them wasn't located. They can differ in conformation or in bonding.", "No rate is given, since the barrier or the vibrations that were calculated don't support one."], "states": {"about": "All of these are r²SCAN+rVV10's, unless a key names another method. An atom's number is its place in the cell, and a bonded neighbour is any atom within about 1.3 times the sum of the covalent radii, which at a saddle can be a mere contact. Energies count from the surface before the step, with any arriving gas far away. An imaginary wavenumber is from DFT's curvature along a direction that the optimiser's model gave, so its size is a lower limit. Stiff vibrations are the harmonic ones above 1300 cm⁻¹, of the atoms around the reacting bonds alone. A slab's gap and edges are those of the whole thin slab at its k-points, surface states and underside included, so they aren't the material's own. Where a molecule has no bound empty level, its LUMO is a state of its box. The dipole is the whole cell's, and is positive where its positive end is on top.", "in_order": [{"state": "the surface before the step", "is": "a minimum", "lengths_Å": {"O124–H144": 0.96, "H135–O124": 2.6, "O114–H135": 0.96}, "stiff_vibrations_per_cm": [3838, 3893], "bonded_neighbours_Å": {"O114": "H135 0.96, Al110 1.83, Al100 1.94", "O124": "H144 0.96, Al110 1.82, Al103 1.93", "H135": "O114 0.96", "H144": "O124 0.96"}, "bader_charges_e": {"O114": -1.43, "O124": -1.44, "H135": 0.57, "H144": 0.57}, "gap_eV": {"r²SCAN+rVV10": 5.0, "HSE06-D3(BJ)": 5.69}, "band_edges_from_the_vacuum_eV": {"r²SCAN+rVV10": {"highest_filled": -5.57, "lowest_empty": -0.57}, "HSE06-D3(BJ)": {"highest_filled": -6.32, "lowest_empty": -0.63}}, "dipole_e_Å": 0.84}, {"state": "the arriving gas", "is": "a molecule of Si₂C₆H₁₉N", "lengths_Å": {"Si155–N172": 1.73}, "stiff_vibrations_per_cm": [3569], "bonded_neighbours_Å": {"Si155": "N172 1.73, C160 1.87, C164 1.87, C156 1.87", "N172": "H182 1.01, Si155 1.73, Si169 1.73"}, "bader_charges_e": {"Si155": 3.02, "N172": -1.99}, "homo_lumo_gap_eV": {"r²SCAN+rVV10": 5.46, "HSE06-D3(BJ)": 5.78}}, {"state": "the adsorbed complex", "is": "a minimum off the path, the lowest that was found with the gas whole, which may lie at another site", "energy_eV": -0.79, "lengths_Å": {"Si155–N172": 1.74, "H182–O128": 2.26, "H177–H144": 2.08}, "stiff_vibrations_per_cm": [3407, 3797, 3877], "bonded_neighbours_Å": {"O128": "H151 0.97, Al109 1.82, Al100 1.94", "H144": "O124 0.96", "Si155": "N172 1.74, C160 1.87, C164 1.87, C156 1.88", "N172": "H182 1.02, Si169 1.74, Si155 1.74", "H177": "C170 1.09", "H182": "N172 1.02"}, "bader_charges_e": {"O128": -1.5, "H144": 0.57, "Si155": 3.02, "N172": -2.02, "H177": 0.03, "H182": 0.42, "sum over the atoms from the gas": -0.01}, "gap_eV": {"r²SCAN+rVV10": 4.95, "HSE06-D3(BJ)": 5.46}, "dipole_e_Å": 0.66}, {"state": "the path's start", "is": "a minimum", "energy_eV": -0.74, "lengths_Å": {"H144–N172": 2.63, "Si155–O114": 4.27, "O124–H144": 0.96, "H135–O124": 2.65, "Si155–N172": 1.74, "O114–H135": 0.96}}, {"state": "saddle 1", "is": "a saddle", "energy_eV": 0.95, "lengths_Å": {"H144–N172": 2.09, "Si155–O114": 4.32, "O124–H144": 0.98, "H135–O124": 1.06, "Si155–N172": 1.75, "O114–H135": 1.54}, "angles_deg": {"O124–H144–N172": 151, "Si155–N172–H144": 109, "N172–Si155–O114": 70, "H135–O114–Si155": 46}, "imaginary_wavenumber_per_cm": 159, "stiff_vibrations_per_cm": [1634, 2301, 3478, 3550], "bonded_neighbours_Å": {"O114": "Al110 1.78, Al100 1.86", "O124": "H144 0.98, H135 1.06, Al110 2.00", "H135": "O124 1.06, Al110 1.93", "H144": "O124 0.98", "Si155": "N172 1.75, C160 1.86, C164 1.87, C156 1.87", "N172": "H182 1.02, Si169 1.75, Si155 1.75"}, "bader_charges_e": {"O114": -1.59, "O124": -1.34, "H135": 0.62, "H144": 0.61, "Si155": 3.01, "N172": -1.98}, "gap_eV": {"r²SCAN+rVV10": 4.67, "HSE06-D3(BJ)": 5.32}, "dipole_e_Å": 0.61, "other_bonds_since_the_reactants": "Al103–O124 parted"}, {"state": "intermediate 1", "is": "a minimum", "energy_eV": 0.88, "lengths_Å": {"H144–N172": 1.9, "Si155–O114": 4.24, "O124–H144": 1.0, "H135–O124": 0.98, "Si155–N172": 1.77, "O114–H135": 2.45}, "other_bonds_since_the_reactants": "Al103–O124 parted"}, {"state": "intermediate 2", "is": "a minimum", "energy_eV": 0.74, "lengths_Å": {"H144–N172": 1.92, "Si155–O114": 4.17, "O124–H144": 1.0, "H135–O124": 1.0, "Si155–N172": 1.77, "O114–H135": 3.41}}, {"state": "saddle 2", "is": "a saddle", "energy_eV": 0.93, "lengths_Å": {"H144–N172": 1.29, "Si155–O114": 3.87, "O124–H144": 1.27, "H135–O124": 0.98, "Si155–N172": 1.81, "O114–H135": 3.29}, "angles_deg": {"O124–H144–N172": 170, "Si155–N172–H144": 116, "N172–Si155–O114": 66, "H135–O114–Si155": 65}, "imaginary_wavenumber_per_cm": 838, "stiff_vibrations_per_cm": [1393, 1682, 3300, 3490], "bonded_neighbours_Å": {"O114": "Al110 1.75, Al100 1.84", "O124": "H135 0.98, Al110 1.94, Al103 2.13", "H135": "O124 0.98", "H144": "N172 1.29", "Si155": "N172 1.81, C160 1.84, C164 1.87, C156 1.88", "N172": "H182 1.03, H144 1.29, Si155 1.81, Si169 1.82"}, "bader_charges_e": {"O114": -1.64, "O124": -1.4, "H135": 0.61, "H144": 0.57, "Si155": 2.99, "N172": -1.89}, "gap_eV": {"r²SCAN+rVV10": 3.71, "HSE06-D3(BJ)": 4.34}, "dipole_e_Å": 1.1}, {"state": "intermediate 3", "is": "a minimum", "energy_eV": 0.82, "lengths_Å": {"H144–N172": 1.07, "Si155–O114": 3.8, "O124–H144": 1.75, "H135–O124": 0.97, "Si155–N172": 1.84, "O114–H135": 3.24}}, {"state": "saddle 3", "is": "a saddle", "energy_eV": 1.35, "lengths_Å": {"H144–N172": 1.04, "Si155–O114": 2.57, "O124–H144": 1.71, "H135–O124": 0.97, "Si155–N172": 1.88, "O114–H135": 3.19}, "angles_deg": {"O124–H144–N172": 153, "Si155–N172–H144": 111, "N172–Si155–O114": 75, "H135–O114–Si155": 90}, "imaginary_wavenumber_per_cm": 133, "stiff_vibrations_per_cm": [1617, 2980, 3038, 3611], "bonded_neighbours_Å": {"O114": "Al110 1.81, Al100 1.95", "O124": "H135 0.97, Al110 1.86, Al103 1.92", "H135": "O124 0.97", "H144": "N172 1.04", "Si155": "N172 1.88, C156 1.89, C164 1.90, C160 1.90", "N172": "H144 1.04, H182 1.05, Si169 1.82, Si155 1.88"}, "bader_charges_e": {"O114": -1.59, "O124": -1.47, "H135": 0.6, "H144": 0.48, "Si155": 2.92, "N172": -1.8}, "gap_eV": {"r²SCAN+rVV10": 4.48, "HSE06-D3(BJ)": 5.08}, "dipole_e_Å": 0.95}, {"state": "the path's end", "is": "a minimum", "energy_eV": -0.97, "lengths_Å": {"H144–N172": 1.01, "Si155–O114": 1.67, "O124–H144": 3.24, "H135–O124": 0.96, "Si155–N172": 4.59, "O114–H135": 3.07}, "stiff_vibrations_per_cm": [1586, 3520, 3602, 3725], "bonded_neighbours_Å": {"O114": "Si155 1.67, Al110 1.87, Al100 2.16", "O124": "H135 0.96, Al110 1.81, Al103 1.89", "H135": "O124 0.96", "H144": "N172 1.01", "Si155": "O114 1.67, C156 1.87, C164 1.88, C160 1.89", "N172": "H182 1.01, H144 1.01, Si169 1.73"}, "bader_charges_e": {"O114": -1.69, "O124": -1.48, "H135": 0.6, "H144": 0.41, "Si155": 3.03, "N172": -1.57}, "gap_eV": {"r²SCAN+rVV10": 5.07, "HSE06-D3(BJ)": 5.76}, "dipole_e_Å": 0.65}, {"state": "the surface after the step", "is": "a minimum", "lengths_Å": {"Si155–O114": 1.67, "H135–O124": 0.96, "O114–H135": 3.1}, "stiff_vibrations_per_cm": [3776], "bonded_neighbours_Å": {"O114": "Si155 1.67, Al110 1.87, Al100 2.16", "O124": "H135 0.96, Al110 1.80, Al103 1.88", "H135": "O124 0.96", "Si155": "O114 1.67, C164 1.87, C156 1.87, C160 1.89"}, "bader_charges_e": {"O114": -1.69, "O124": -1.48, "H135": 0.6, "Si155": 3.04}, "gap_eV": {"r²SCAN+rVV10": 5.23, "HSE06-D3(BJ)": 5.93}, "band_edges_from_the_vacuum_eV": {"r²SCAN+rVV10": {"highest_filled": -5.95, "lowest_empty": -0.72}, "HSE06-D3(BJ)": {"highest_filled": -6.72, "lowest_empty": -0.79}}, "dipole_e_Å": 0.55}, {"state": "the leaving gas", "is": "a molecule of SiC₃H₁₁N", "lengths_Å": {"H144–N172": 1.01}, "stiff_vibrations_per_cm": [1585, 3561, 3646], "bonded_neighbours_Å": {"H144": "N172 1.01", "N172": "H182 1.01, H144 1.01, Si169 1.73"}, "bader_charges_e": {"H144": 0.37, "N172": -1.55}, "homo_lumo_gap_eV": {"r²SCAN+rVV10": 5.63, "HSE06-D3(BJ)": 6.01}}]}, "structures": {"about": "Positions in Å of the reacting groups and the atoms that hold them, with the vacuum along +z. The slab is periodic in its plane, so two bonded atoms may be printed a cell apart. The minima and saddles are r²SCAN+rVV10's.", "the path's start": "Al100 1.78 5.19 11.37; Al103 5.40 8.29 11.39; Al110 2.69 7.82 11.71; O114 1.49 6.73 12.61; O124 4.20 7.32 12.58; H135 1.86 6.44 13.45; H144 4.31 7.54 13.51; Si155 2.64 6.52 16.72; C156 1.55 6.95 18.17; H157 0.68 7.53 17.85; H158 1.18 6.04 18.66; H159 2.07 7.54 18.93; C160 1.65 5.39 15.60; H161 0.77 5.89 15.20; H162 1.30 4.53 16.18; H163 2.27 5.00 14.79; C164 4.15 5.60 17.31; H165 4.77 6.19 18.00; H166 4.78 5.31 16.47; H167 3.86 4.69 17.84; C168 3.99 10.72 15.60; Si169 4.36 9.08 16.41; C170 4.28 9.31 18.27; C171 6.10 8.51 15.99; N172 3.18 7.93 15.85; H173 4.03 10.63 14.52; H174 4.72 11.48 15.90; H175 3.00 11.08 15.89; H176 3.32 9.72 18.58; H177 4.44 8.38 18.82; H178 5.06 10.01 18.58; H179 6.83 9.29 16.23; H180 6.23 8.22 14.94; H181 6.36 7.63 16.59; H182 2.54 8.31 15.16", "saddle 1": "Al100 1.78 5.24 11.48; Al103 5.46 8.35 11.25; Al110 2.57 7.82 11.71; O114 1.52 6.70 12.60; O124 3.85 7.20 13.11; H135 2.90 6.74 13.27; H144 3.95 7.77 13.90; Si155 2.85 6.92 16.71; C156 1.81 7.39 18.20; H157 0.93 7.96 17.89; H158 1.45 6.49 18.71; H159 2.36 7.99 18.92; C160 1.81 5.80 15.65; H161 1.01 6.34 15.14; H162 1.36 5.04 16.30; H163 2.39 5.28 14.88; C164 4.39 6.01 17.25; H165 5.00 6.57 17.95; H166 5.01 5.76 16.38; H167 4.10 5.07 17.74; C168 4.31 11.12 15.58; Si169 4.59 9.46 16.40; C170 4.52 9.72 18.25; C171 6.30 8.82 15.98; N172 3.38 8.34 15.82; H173 4.60 11.11 14.53; H174 4.90 11.89 16.08; H175 3.25 11.41 15.65; H176 3.57 10.16 18.56; H177 4.66 8.80 18.82; H178 5.32 10.41 18.55; H179 7.05 9.61 16.11; H180 6.39 8.43 14.97; H181 6.58 8.00 16.65; H182 2.64 8.79 15.28", "saddle 2": "Al100 1.75 5.25 11.48; Al103 5.41 8.35 11.34; Al110 2.60 7.73 11.77; O114 1.43 6.70 12.56; O124 4.20 7.39 12.81; H135 4.71 6.56 12.84; H144 3.91 7.68 14.02; Si155 2.74 6.74 16.20; C156 1.69 7.53 17.54; H157 1.22 8.45 17.18; H158 0.88 6.84 17.80; H159 2.22 7.77 18.46; C160 1.64 5.55 15.32; H161 0.82 6.07 14.82; H162 1.24 4.86 16.07; H163 2.20 4.99 14.56; C164 4.22 5.80 16.85; H165 4.89 6.37 17.48; H166 4.79 5.41 16.00; H167 3.87 4.94 17.42; C168 4.21 10.93 15.42; Si169 4.55 9.20 16.01; C170 4.34 9.28 17.86; C171 6.29 8.61 15.69; N172 3.42 8.05 15.16; H173 4.61 11.12 14.42; H174 4.67 11.63 16.12; H175 3.13 11.12 15.41; H176 3.39 9.75 18.16; H177 4.44 8.34 18.40; H178 5.14 9.94 18.21; H179 7.00 9.43 15.87; H180 6.47 8.22 14.68; H181 6.55 7.81 16.39; H182 2.66 8.58 14.72", "saddle 3": "Al100 1.77 5.23 11.50; Al103 5.39 8.33 11.36; Al110 2.65 7.73 11.76; O114 1.52 6.71 12.75; O124 4.27 7.39 12.60; H135 4.71 6.52 12.65; H144 3.57 7.56 14.15; Si155 1.58 6.70 15.32; C156 0.42 7.99 16.06; H157 -0.42 8.10 15.36; H158 0.01 7.66 17.01; H159 0.85 8.99 16.20; C160 0.30 5.30 15.22; H161 -0.55 5.46 14.55; H162 -0.09 5.32 16.24; H163 0.73 4.30 15.10; C164 2.81 5.67 16.34; H165 3.68 6.18 16.75; H166 3.18 4.90 15.65; H167 2.30 5.14 17.15; C168 3.82 10.67 15.56; Si169 3.85 8.88 16.06; C170 3.17 8.77 17.80; C171 5.58 8.19 15.98; N172 2.88 7.97 14.82; H173 4.34 10.84 14.61; H174 4.29 11.28 16.33; H175 2.78 11.02 15.44; H176 2.28 9.38 17.93; H177 2.94 7.76 18.13; H178 3.94 9.16 18.47; H179 6.28 8.88 16.44; H180 5.91 8.01 14.95; H181 5.66 7.24 16.52; H182 2.43 8.65 14.17", "the path's end": "Al100 1.80 5.15 11.40; Al103 5.40 8.35 11.41; Al110 2.71 7.79 11.76; O114 1.62 6.74 12.86; O124 4.27 7.45 12.63; H135 4.69 6.60 12.80; H144 6.33 8.52 14.89; Si155 1.80 6.65 14.52; C156 1.55 8.33 15.31; H157 0.59 8.78 15.05; H158 1.59 8.22 16.40; H159 2.32 9.03 14.99; C160 0.49 5.52 15.29; H161 -0.50 5.63 14.86; H162 0.43 5.80 16.35; H163 0.76 4.46 15.29; C164 3.41 5.99 15.24; H165 4.30 6.50 14.89; H166 3.53 4.92 15.05; H167 3.35 6.13 16.33; C168 4.55 11.73 15.96; Si169 5.88 10.46 16.29; C170 5.87 9.97 18.10; C171 7.53 11.22 15.83; N172 5.59 9.14 15.22; H173 4.76 12.16 14.97; H174 4.53 12.53 16.69; H175 3.55 11.27 15.94; H176 4.91 9.51 18.37; H177 6.65 9.23 18.31; H178 6.02 10.83 18.75; H179 7.90 11.87 16.63; H180 7.41 11.83 14.94; H181 8.31 10.47 15.65; H182 4.73 8.61 15.29"}, "run_times": ["search for the step's paths with the learned potential PET-MAD and D3(BJ) (182 atoms): 6,659 s on 16 vCPUs (Intel Xeon).", "first guesses at the step's saddles with the learned potential PET-MAD and D3(BJ) (182 atoms): 853 s on 16 vCPUs (AMD EPYC).", "searches for saddles and their ends with a learned potential, and not DFT, 3 runs (182 atoms): 47 to 371 s each on one shared H100.", "turning groups about their bonds, with no energies: 4 s on 4 vCPUs (AMD EPYC).", "relaxations with a learned potential, and not DFT, 2 runs (166 to 182 atoms): 47 to 50 s each on one shared H100.", "checks of the proposed structures with the learned potential PET-MAD and D3(BJ), 2 runs (182 atoms): 78 to 697 s each on 8 vCPUs (AMD EPYC, Intel Xeon).", "r²SCAN+rVV10 relaxation in our DFT code, with the learned potential PET-MAD choosing the steps, 10 runs (154 to 182 atoms): 34 to 95 s each on 16 vCPUs (AMD EPYC, Intel Xeon).", "r²SCAN+rVV10 single point in our DFT code, with a search for lower electronic states, 18 runs (154 to 182 atoms): 48 to 82 s each on 16 vCPUs (AMD EPYC).", "r²SCAN+rVV10 relaxation of a molecule in our DFT code, with the learned potential PET-MAD choosing the steps, 3 runs (16 to 28 atoms): 41 to 58 s each on 8 vCPUs (AMD EPYC).", "r²SCAN+rVV10 single point of a molecule in our DFT code, with a search for lower electronic states, 3 runs (16 to 28 atoms): 42 to 47 s each on 8 vCPUs (AMD EPYC).", "r²SCAN+rVV10 search for saddles and their ends in our DFT code, with the learned potential PET-MAD choosing the steps, 3 runs (182 atoms): 924 to 1,941 s each on 16 vCPUs (AMD EPYC).", "search for the lowest product with the learned potential PET-MAD and D3(BJ) (182 atoms): 623 s on 16 vCPUs (AMD EPYC).", "rev-vdW-DF2 single point in our DFT code, with a search for lower electronic states, 2 runs (154 to 166 atoms): 30 to 60 s each on 16 vCPUs (AMD EPYC).", "RPBE single point in our DFT code, with a search for lower electronic states, 2 runs (154 to 166 atoms): 27 to 42 s each on 16 vCPUs (AMD EPYC).", "HSE06-D3(BJ) single point in our DFT code, with a search for lower electronic states (166 atoms): 13 s on one H200.", "ωB97M-V single point in our DFT code, with a search for lower electronic states, 2 runs (154 to 166 atoms): 21 to 24 s each on one H200.", "rev-vdW-DF2 single point of a molecule in our DFT code, with a search for lower electronic states, 2 runs (16 to 28 atoms): 33 to 39 s each on 8 vCPUs (AMD EPYC).", "RPBE single point of a molecule in our DFT code, with a search for lower electronic states, 2 runs (16 to 28 atoms): 19 to 20 s each on 8 vCPUs (AMD EPYC).", "HSE06-D3(BJ) single point of a molecule in our DFT code, with a search for lower electronic states (28 atoms): 19 s on one H200.", "ωB97M-V single point of a molecule in our DFT code, with a search for lower electronic states (28 atoms): 16 s on one H200.", "HSE06-D3(BJ) single point of a molecule in our DFT code, with a search for lower electronic states (16 atoms): 42 s on 8 vCPUs (AMD EPYC).", "ωB97M-V single point of a molecule in our DFT code, with a search for lower electronic states (16 atoms): 111 s on 8 vCPUs (AMD EPYC).", "HSE06-D3(BJ) single point in our DFT code, with a search for lower electronic states (154 atoms): 18 s on one H100.", "rev-vdW-DF2 single points on 6 structures in our DFT code, with a search for lower electronic states (182 atoms): 274 s on 16 vCPUs (AMD EPYC).", "RPBE single points on 6 structures in our DFT code, with a search for lower electronic states (182 atoms): 219 s on 16 vCPUs (AMD EPYC).", "HSE06-D3(BJ) single points on 6 structures in our DFT code, with a search for lower electronic states (182 atoms): 80 s on one H200.", "ωB97M-V single points on 6 structures in our DFT code, with a search for lower electronic states (182 atoms): 180 s on one H200.", "r²SCAN+rVV10 force constants by finite differences in our DFT code, 7 runs (154 to 182 atoms): 393 to 1,188 s each on 16 vCPUs (AMD EPYC, Intel Xeon).", "r²SCAN+rVV10 force constants by finite differences in our DFT code, 2 runs (16 to 28 atoms): 119 to 462 s each on 8 vCPUs (AMD EPYC)."]}